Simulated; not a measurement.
{"formula": "La8Ge5Te", "space_group": "I-4", "property": "magnetic moments under pressure", "method": {"name": "r²SCAN, from cells of slightly less and more volume with the shape and atoms relaxed, at 0 K", "program": "dft", "known_error": "In our tests of r²SCAN on three strongly magnetic metals, the net moment's fall with pressure was within 12% of the measured one in two of them, but three times too small in YFe₂, and in 29 crystals whose d ln m/d ln V was 1 or more, another meta-GGA found no magnetic order in half, and typically differed by a factor of two in the rest."}, "notes": ["The values leave out spin–orbit coupling."], "caution": "The crystal's structure or ground state is in some doubt; see the notes after the results.", "structure": {"cell": {"a": 9.462, "c": 9.384}, "sites": [["La", "8g", 0.0659, 0.312, 0.9363], ["La", "8g", 0.0716, 0.1706, 0.3125], ["Ge", "2a", 0, 0, 0], ["Ge", "8g", 0.1293, 0.2492, 0.6243], ["Te", "2c", 0, 0.5, 0.25]], "relaxed_in": "r²SCAN", "starting_structure": "a calculated one from the Alexandria database"}, "values": {"log_moment_slope_with_log_volume": null, "hydrostatic_bulk_modulus_GPa": 49.8}, "ground_state": {"method": "r²SCAN", "program": "dft", "energy_above_hull_meV_per_atom": 20, "magnetic_order": "ferromagnetic", "kind_of_order_is_decided_in_this_method": false}, "notes_on_the_results": {"notes": ["With 2% less and more volume (steps of 0.02 in ln V), and the shape and atoms relaxed, in the same magnetic order, the pressure changes by +1.01 and −0.98 GPa, which is a bulk modulus of 49.8 GPa. Each 1% of volume changes a by 0.35% and c by 0.30%.", "The moments are lost when squeezed, so no slope is given. From the squeezed cell to the stretched one, the integral of the spin density's size is 0.000, 0.128 and 0.140 μB per atom.", "The remaining notes are on the crystal's structure and ground state.", "The magnetic order is undecided, since the lowest states are too close to rank with confidence. DFT often gives a metal weak moments that the real one lacks, so this one's may not be real."]}, "run_times": {"this_property": ["r²SCAN relaxation in a fixed cell, 9 runs (14 atoms, 6×6×6 k-mesh, spin-polarised): from 54 s (2 steps) to 7.0 min (4 steps) on 16 vCPUs, summing to 32 min."]}}